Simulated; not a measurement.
{"formula": "RbSmMo2O8", "space_group": "Pbcn", "property": "band gap", "method": {"name": "HSE06, without phonons or spin–orbit coupling", "program": "our DFT code"}, "notes": ["Real 4f levels can lie within the gap, and absorb light below it.", "The remaining notes are on the crystal's structure and ground state.", "Sm is calculated as trivalent, with its 4f electrons held in the core, so their moment and levels are left out. Its PAW file is pslibrary's, regenerated with an added f projector that was set by agreement with VASP.", "Sm's empty 4f level may really lie below the conduction band, and narrow the gap."], "caution": "The crystal's structure or ground state is in some doubt; see the notes after the results.", "structure": {"cell": {"a": 5.142, "b": 19.161, "c": 8.147}, "sites": [["Rb", "4c", 0, 0.2282, 0.25], ["Sm", "4c", 0, 0.9945, 0.25], ["Mo", "8d", 0.0208, 0.4011, 0.5134], ["O", "8d", 0.1017, 0.3174, 0.9783], ["O", "8d", 0.2253, 0.4037, 0.3393], ["O", "8d", 0.2473, 0.4641, 0.0019], ["O", "8d", 0.2369, 0.41, 0.6834]], "relaxed_in": "r²SCAN", "starting_structure": "a measured one from the Crystallography Open Database"}, "values": {"band_gap_eV": 5.11, "gap_type": "direct", "valence_top_at": "Γ", "conduction_bottom_at": "Γ", "least_direct_gap_eV": 5.11}, "ground_state": {"method": "r²SCAN", "program": "our DFT code", "energy_above_hull_meV_per_atom": 0, "band_gap_eV": 4.04, "magnetic_order_without_4f_moments": "none"}, "notes_on_the_results": {"notes": ["The remaining notes are on the crystal's structure and ground state.", "Learned potentials relaxed some other structures of this formula and put them higher, and DFT didn't calculate them, so one may still be lower."], "on_the_method": {"known_error": "In our tests on 35 oxides of early transition metals to which it gave over 4 eV, HSE06's gap was always wider than the measured one, mostly an edge of absorption, by 1.0 eV on average."}}, "run_times": {"this_property": ["Our DFT code, HSE06 single point with band energies (48 atoms, 8 k-points, bands at 5 k-points): 5.4 min on 32 vCPUs (AMD EPYC)."]}}